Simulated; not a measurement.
{"material": "amorphous Ga₀.₈In₀.₂O₁.₂₉N₀.₁₄ on 4H-SiC", "family": "amorphous insulators on GaN and silicon carbide", "design": {"channel": "4H-SiC", "host": "Ga", "guest": "In", "share": 0.2, "nitrogen": 0.1}, "what": "one cell of amorphous Ga₀.₈In₀.₂O₁.₂₉N₀.₁₄", "formula": "Ga41In10N7O66", "method": "Quenched from the melt with the learned potential PET-MAD, which also gave the vibrations, and relaxed with its cell in r²SCAN (our DFT code). The gap with vibrations is from one snapshot, so its difference from the gap at rest is noisy. A gap is at Γ. It passes over one filled level for every 20 anions, and up to as many empty ones that are spread over fewer than ten atoms. The optical permittivity is from r²SCAN in VASP.", "check_against_measurements": {"summary": "Barriers for holes were compared with 18 photoemission values from three groups, mostly of simple oxides on GaN. A change of insulator within one group's values was 0.63 eV off, against 1.03 eV for predicting no change, but among the metal oxides alone it was hardly better than predicting no change. Barriers for electrons failed the same check (1.6 eV off, no better than no change), and oxynitrides, the interface's own dipole and the other properties are unchecked.", "properties": {"barrier for holes": {"bar": "missed, with an error in a change of 0.63 eV, where 0.5 was allowed and predicting no change gives 1.03", "least_change_taken_as_resolved": "0.65 eV"}}, "failed": {"barrier for electrons": "an error in a change of 1.63 eV, against a bar of 0.50 and 1.60 for predicting no change"}}, "known_limit": "Against 12 measured cases on GaN and SiC, ten of this method's conduction edges were within about 0.8 eV, as often high as low. MgO's was about 3 eV too low, and that of an oxide of Al and Ti 1.5 eV too high. So a change in the barrier for electrons between insulators was no better than predicting none.", "caveats": ["By our own rule, a cell is partly crystallised if its cations' strongest Bragg peak is over half a perfect crystal's. Glassy ones have 0.15 to 0.4 of it, and some lie between.", "The hybrid's gaps of these glasses can miss those of real films by about 2 eV either way. Silica's is 9.9 eV against a measured 8.9 (Afanas'ev and Stesmans, 2000), and MgO's barriers on GaN are 2.3 eV for holes and 0.1 for electrons, against a measured 1.2 and 2.8 (Supardan and colleagues, 2019)."], "quench_ps": 14.4, "partly_crystallised": false, "density_g_cm3": 5.366, "optical_permittivity_zz": 3.813, "gap_ev": {"r2scan": 2.093, "hse06": 3.157, "dielectric_dependent_pbe0": 4.002, "dielectric_dependent_pbe0_with_vibrations": 3.71}, "cations": {"Ga": {"anions_around": 4.341, "median_bond_angstrom": 1.891}, "In": {"anions_around": 5.2, "median_bond_angstrom": 2.152}}, "largest_force_left_ev_angstrom": 0.058, "structure_from_learned_potential": {"lattice_angstrom": [[11.708, 0.0, 0.0], [0.0, 11.708, 0.0], [0.0, 0.0, 11.708]], "sites_fractional": [["Ga", 0.7917, 0.6795, 0.3205], ["Ga", 0.8864, 0.5865, 0.9115], ["O", 0.2671, 0.608, 0.808], ["Ga", 0.1518, 0.0763, 0.7327], ["N", 0.8858, 0.9741, 0.4807], ["O", 0.5774, 0.9731, 0.1128], ["O", 0.1797, 0.4167, 0.9943], ["Ga", 0.1174, 0.6407, 0.7587], ["Ga", 0.8116, 0.8476, 0.8762], ["O", 0.2485, 0.211, 0.9887], ["Ga", 0.3958, 0.531, 0.7466], ["O", 0.1562, 0.3318, 0.6362], ["Ga", 0.6512, 0.2257, 0.3468], ["O", 0.1967, 0.7793, 0.9704], ["N", 0.9171, 0.7863, 0.2753], ["O", 0.1537, 0.9935, 0.5993], ["Ga", 0.7093, 0.4181, 0.7613], ["In", 0.3687, 0.2459, 0.3758], ["O", 0.5099, 0.177, 0.2915], ["Ga", 0.5376, 0.7218, 0.3375], ["O", 0.6245, 0.3285, 0.4759], ["O", 0.2511, 0.5224, 0.1919], ["O", 0.0463, 0.5927, 0.3772], ["O", 0.0628, 0.1296, 0.1412], ["In", 0.459, 0.0114, 0.2445], ["Ga", 0.3045, 0.2878, 0.6615], ["O", 0.0364, 0.6216, 0.1173], ["O", 0.2206, 0.4506, 0.4292], ["Ga", 0.3037, 0.3439, 0.9313], ["O", 0.1696, 0.0002, 0.8686], ["O", 0.7974, 0.0943, 0.6936], ["Ga", 0.9371, 0.5555, 0.4924], ["Ga", 0.1396, 0.4862, 0.2989], ["In", 0.8422, 0.8289, 0.5815], ["O", 0.9264, 0.2367, 0.5234], ["Ga", 0.6684, 0.4844, 0.2191], ["O", 0.2972, 0.1372, 0.7389], ["O", 0.1875, 0.7899, 0.26], ["Ga", 0.4023, 0.073, 0.6338], ["Ga", 0.5676, 0.232, 0.597], ["O", 0.8256, 0.9826, 0.18], ["O", 0.8119, 0.5663, 0.2039], ["O", 0.0827, 0.7962, 0.745], ["Ga", 0.3071, 0.8472, 0.3546], ["O", 0.3407, 0.378, 0.7833], ["Ga", 0.1833, 0.81, 0.6085], ["O", 0.1476, 0.6334, 0.6068], ["Ga", 0.9413, 0.4948, 0.1481], ["O", 0.2364, 0.2216, 0.2614], ["O", 0.6729, 0.7646, 0.2544], ["N", 0.0252, 0.3855, 0.2338], ["O", 0.8401, 0.6805, 0.4807], ["In", 0.8962, 0.3073, 0.3441], ["Ga", 0.4974, 0.5245, 0.9883], ["O", 0.039, 0.8792, 0.0786], ["Ga", 0.0579, 0.7475, 0.3485], ["O", 0.0263, 0.17, 0.7386], ["O", 0.5384, 0.0967, 0.7115], ["O", 0.0587, 0.0083, 0.3314], ["Ga", 0.6658, 0.0065, 0.7284], ["Ga", 0.3729, 0.5098, 0.4463], ["Ga", 0.688, 0.4722, 0.4803], ["O", 0.038, 0.5912, 0.8781], ["Ga", 0.5615, 0.9824, 0.9571], ["O", 0.4289, 0.4087, 0.3388], ["Ga", 0.4087, 0.5216, 0.22], ["Ga", 0.0797, 0.8724, 0.8856], ["O", 0.4368, 0.8327, 0.2691], ["O", 0.6496, 0.1164, 0.5141], ["O", 0.4813, 0.7066, 0.7087], ["O", 0.5883, 0.3142, 0.7327], ["O", 0.6508, 0.5757, 0.3637], ["O", 0.53, 0.5377, 0.8327], ["O", 0.8621, 0.3461, 0.7639], ["N", 0.9349, 0.9528, 0.885], ["O", 0.4084, 0.6258, 0.3474], ["O", 0.27, 0.9911, 0.121], ["O", 0.6217, 0.9784, 0.3376], ["O", 0.7995, 0.1604, 0.3556], ["O", 0.453, 0.3663, 0.9769], ["In", 0.1405, 0.2883, 0.1179], ["Ga", 0.9457, 0.7541, 0.1168], ["O", 0.6791, 0.9, 0.6116], ["In", 0.9436, 0.0393, 0.0524], ["Ga", 0.9828, 0.31, 0.6529], ["Ga", 0.182, 0.0717, 0.2433], ["O", 0.3551, 0.4931, 0.598], ["O", 0.8381, 0.4522, 0.4317], ["O", 0.5517, 0.7792, 0.4826], ["In", 0.3209, 0.0595, 0.9486], ["In", 0.3599, 0.7622, 0.8602], ["O", 0.8126, 0.7558, 0.7409], ["O", 0.6888, 0.3427, 0.9218], ["O", 0.3748, 0.6309, 0.9981], ["O", 0.2966, 0.7776, 0.4923], ["O", 0.0017, 0.4689, 0.6029], ["O", 0.2996, 0.0092, 0.3423], ["O", 0.8558, 0.7309, 0.9857], ["O", 0.8861, 0.1763, 0.9465], ["O", 0.4987, 0.1314, 0.9437], ["Ga", 0.1641, 0.4795, 0.5752], ["Ga", 0.6845, 0.9152, 0.2088], ["O", 0.6833, 0.5161, 0.63], ["O", 0.7214, 0.3419, 0.2539], ["Ga", 0.9046, 0.095, 0.8074], ["N", 0.5439, 0.5361, 0.1389], ["Ga", 0.1936, 0.8543, 0.1126], ["O", 0.0668, 0.8191, 0.4903], ["Ga", 0.0489, 0.981, 0.488], ["Ga", 0.905, 0.9512, 0.3144], ["Ga", 0.8138, 0.119, 0.5208], ["Ga", 0.5524, 0.27, 0.8906], ["N", 0.4032, 0.2208, 0.5525], ["O", 0.3111, 0.8445, 0.7026], ["O", 0.8963, 0.4494, 0.0032], ["O", 0.4196, 0.9138, 0.9297], ["O", 0.4441, 0.9581, 0.5405], ["Ga", 0.5957, 0.9483, 0.4871], ["N", 0.6756, 0.9277, 0.8666], ["In", 0.1951, 0.5912, 0.0154], ["O", 0.7546, 0.5547, 0.839], ["Ga", 0.8432, 0.3229, 0.9246], ["Ga", 0.4266, 0.8011, 0.5885], ["In", 0.6514, 0.6626, 0.7349]]}, "structure_after_r2scan": {"lattice_angstrom": [[11.65, -0.06, 0.194], [-0.06, 11.781, 0.056], [0.194, 0.056, 11.64]], "sites_fractional": [["Ga", 0.7906, 0.679, 0.3227], ["Ga", 0.8828, 0.5852, 0.9145], ["O", 0.2675, 0.6065, 0.8116], ["Ga", 0.1467, 0.0751, 0.7355], ["N", 0.8857, 0.9766, 0.4797], ["O", 0.5833, 0.9734, 0.112], ["O", 0.1808, 0.4183, 0.9963], ["Ga", 0.1189, 0.6406, 0.764], ["Ga", 0.8093, 0.8463, 0.8762], ["O", 0.2466, 0.2117, 0.9876], ["Ga", 0.3972, 0.5329, 0.7439], ["O", 0.1561, 0.3345, 0.6392], ["Ga", 0.6549, 0.229, 0.3446], ["O", 0.2014, 0.7758, 0.9718], ["N", 0.918, 0.7875, 0.2771], ["O", 0.1502, 0.9911, 0.6022], ["Ga", 0.7068, 0.4194, 0.7638], ["In", 0.3695, 0.2457, 0.3748], ["O", 0.515, 0.1793, 0.2909], ["Ga", 0.5356, 0.7252, 0.3345], ["O", 0.6252, 0.3271, 0.4761], ["O", 0.2553, 0.5257, 0.19], ["O", 0.0475, 0.5957, 0.3794], ["O", 0.0602, 0.1314, 0.1441], ["In", 0.4671, 0.0145, 0.2477], ["Ga", 0.3035, 0.2875, 0.6625], ["O", 0.0394, 0.6233, 0.1173], ["O", 0.2201, 0.4536, 0.429], ["Ga", 0.3037, 0.3448, 0.9305], ["O", 0.1647, 0.0009, 0.8728], ["O", 0.7929, 0.0911, 0.6933], ["Ga", 0.9343, 0.5559, 0.4948], ["Ga", 0.1412, 0.4909, 0.2993], ["In", 0.8443, 0.829, 0.5792], ["O", 0.9262, 0.2381, 0.5242], ["Ga", 0.672, 0.487, 0.2175], ["O", 0.2928, 0.1368, 0.7398], ["O", 0.1873, 0.7925, 0.2603], ["Ga", 0.3991, 0.0712, 0.6325], ["Ga", 0.5676, 0.2289, 0.5985], ["O", 0.8305, 0.9829, 0.1802], ["O", 0.8161, 0.5707, 0.2034], ["O", 0.0815, 0.7941, 0.7522], ["Ga", 0.3058, 0.8509, 0.3523], ["O", 0.3434, 0.3781, 0.7811], ["Ga", 0.18, 0.811, 0.6113], ["O", 0.1489, 0.6344, 0.6107], ["Ga", 0.9446, 0.4952, 0.1478], ["O", 0.2372, 0.2215, 0.2616], ["O", 0.675, 0.7643, 0.253], ["N", 0.0286, 0.3902, 0.2351], ["O", 0.8368, 0.6792, 0.4829], ["In", 0.8991, 0.3103, 0.3465], ["Ga", 0.5028, 0.5219, 0.9843], ["O", 0.0391, 0.8773, 0.0707], ["Ga", 0.0563, 0.7494, 0.3511], ["O", 0.0226, 0.1689, 0.7373], ["O", 0.5326, 0.09, 0.7129], ["O", 0.0637, 0.0035, 0.3309], ["Ga", 0.6605, 0.0007, 0.7264], ["Ga", 0.374, 0.5092, 0.4429], ["Ga", 0.6865, 0.471, 0.4804], ["O", 0.0352, 0.5843, 0.8803], ["Ga", 0.5585, 0.9795, 0.9578], ["O", 0.4303, 0.4084, 0.3351], ["Ga", 0.4127, 0.5222, 0.2159], ["Ga", 0.0756, 0.872, 0.8912], ["O", 0.4387, 0.8362, 0.267], ["O", 0.6496, 0.1141, 0.515], ["O", 0.4806, 0.7048, 0.7074], ["O", 0.592, 0.3072, 0.7345], ["O", 0.6503, 0.5739, 0.3636], ["O", 0.5332, 0.5325, 0.8261], ["O", 0.8609, 0.3469, 0.7649], ["N", 0.9305, 0.9545, 0.8843], ["O", 0.4099, 0.6258, 0.3428], ["O", 0.2647, 0.9919, 0.1183], ["O", 0.6267, 0.9783, 0.3365], ["O", 0.8018, 0.1639, 0.3546], ["O", 0.4517, 0.3656, 0.9784], ["In", 0.1403, 0.2891, 0.1211], ["Ga", 0.945, 0.7518, 0.1173], ["O", 0.6774, 0.895, 0.6098], ["In", 0.9474, 0.0426, 0.0487], ["Ga", 0.9826, 0.3101, 0.6535], ["Ga", 0.1843, 0.0725, 0.2408], ["O", 0.356, 0.4962, 0.5959], ["O", 0.8384, 0.4535, 0.4317], ["O", 0.5496, 0.7791, 0.4801], ["In", 0.3184, 0.0612, 0.9459], ["In", 0.3631, 0.7626, 0.8601], ["O", 0.8135, 0.7567, 0.7399], ["O", 0.6857, 0.345, 0.9243], ["O", 0.3832, 0.6302, 0.9948], ["O", 0.2935, 0.7812, 0.4914], ["O", 0.0003, 0.4681, 0.6012], ["O", 0.3028, 0.0123, 0.3404], ["O", 0.8554, 0.7302, 0.9867], ["O", 0.8783, 0.1757, 0.9468], ["O", 0.4983, 0.129, 0.9477], ["Ga", 0.1634, 0.4822, 0.577], ["Ga", 0.6889, 0.9139, 0.2063], ["O", 0.6831, 0.5156, 0.6304], ["O", 0.726, 0.3459, 0.2517], ["Ga", 0.897, 0.0945, 0.8071], ["N", 0.5509, 0.5365, 0.1333], ["Ga", 0.1933, 0.8538, 0.1108], ["O", 0.06, 0.8184, 0.4957], ["Ga", 0.0489, 0.9806, 0.4889], ["Ga", 0.9073, 0.9514, 0.314], ["Ga", 0.8139, 0.1193, 0.5198], ["Ga", 0.5518, 0.2678, 0.8944], ["N", 0.4035, 0.2196, 0.5525], ["O", 0.3095, 0.8435, 0.7034], ["O", 0.8906, 0.4481, 0.0076], ["O", 0.4157, 0.9145, 0.9309], ["O", 0.4433, 0.9579, 0.5384], ["Ga", 0.5972, 0.9477, 0.487], ["N", 0.669, 0.9179, 0.8637], ["In", 0.201, 0.5911, 0.0156], ["O", 0.7544, 0.5561, 0.8385], ["Ga", 0.8405, 0.3232, 0.9265], ["Ga", 0.4237, 0.8008, 0.5873], ["In", 0.6524, 0.6628, 0.733]]}, "run_times": ["r²SCAN and HSE06 on the channel's crystal in our DFT code (8 atoms): 8 s on 16 vCPUs (Intel Xeon).", "melt, quench and vibrations of the glass with PET-MAD, 6 runs (124 atoms): 2,770 to 3,298 s each on 4 vCPUs (AMD EPYC).", "r²SCAN relaxation of the glass in our DFT code, 6 runs (124 atoms): 160 to 546 s each on 16 vCPUs (AMD EPYC, Intel Xeon).", "levels of the glass in our DFT code, once with HSE06 and twice with dielectric-dependent PBE0, 6 runs (124 atoms): 528 to 2,396 s each on 16 vCPUs (AMD EPYC, Intel Xeon).", "melt and quench of the insulator on the channel with PET-MAD, 10 runs (301 atoms): 838 to 1,819 s each on 16 vCPUs (AMD EPYC, Intel Xeon).", "r²SCAN relaxation of the stack in our DFT code, 10 runs (397 atoms): 209 to 415 s each on 16 vCPUs (AMD EPYC, Intel Xeon)."]}